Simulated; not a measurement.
{"formula": "InAl3Sb4", "space_group": "P-43m", "property": "refractive index and optical absorption", "method": {"name": "r²SCAN+rVV10 by independent particles, moved to HSE06's gap, without excitons, local fields, phonons or spin–orbit coupling", "program": "dft", "known_error": "In our tests on 54 crystals with direct gaps over 1.2 eV, it missed the refractive index measured below the gap by 3% on average, while Abbe numbers were about a quarter too high, and absorption near the edge was often only half the measured."}, "notes": ["If p, d or f levels of Sb form a band edge, spin–orbit coupling mixes them, which can brighten a weak or forbidden transition, though not one that parity forbids.", "The onsets share the error of HSE06's gap. In our tests on 150 semiconductors to which it gave 1 to 4 eV, HSE06 missed the measured gap by 0.3 eV on average, and was up to about 1 eV too narrow in ionic ones.", "The remaining notes are on the crystal's structure and ground state.", "Without spin–orbit coupling, a narrow gap in r²SCAN+rVV10 of a compound of Sb, Te, Hg or Tl can be too wide as well as too narrow.", "With spin–orbit coupling a gap in r²SCAN+rVV10 is usually too narrow, so it needn't be nearer the real one than the gap without."], "caution": "Some of these results are doubtful; see the notes after them.", "structure": {"cell": {"a": 6.245}, "sites": [["In", "1a", 0, 0, 0], ["Al", "3c", 0, 0.5, 0.5], ["Sb", "4e", 0.2582, 0.2582, 0.2582]], "relaxed_in": "r²SCAN+rVV10", "starting_structure": "an ordered model of a disordered alloy, made by putting other elements into a structure from the Materials Project or the Crystallography Open Database and relaxing it with the learned potential PET-OMat"}, "values": {"refractive_index_at_long_wavelengths": 3.24, "electronic_permittivity": 10.5, "refractive_index_at_589_nm": 3.92, "abbe_number": null, "onset_of_direct_absorption_at_1_per_μm_eV": 1.89, "onset_above_band_gap_eV": 0.39, "onset_of_direct_absorption_at_10_per_μm_eV": 2.53, "direct_absorption_at_589_nm_per_μm": 2.3, "efficiency_of_an_ideal_solar_cell_0.5_μm_thick_by_direct_absorption_percent": 20.4}, "ground_state": {"method": "r²SCAN+rVV10", "program": "dft", "energy_above_hull_meV_per_atom": 6, "magnetic_order": "none"}, "notes_on_the_results": {"notes": ["Every transition is moved up by 0.32 eV, which makes the least direct gap 1.51 eV, as in HSE06. That is also its band gap.", "The transition across r²SCAN+rVV10's least direct gap, at Γ, is weak: its Kane energy 2|p|²/m is 0.52 eV, as a mean over polarisations. That is summed over the 3 transitions within about 0.03 eV of the lowest. The first transition at that point whose mean Kane energy is 1 eV or more lies 0.40 eV higher.", "Direct absorption that is under 1 per μm, but can still matter in a thick piece, begins at the least direct gap of 1.51 eV.", "Up to 9 eV, the mean ε₂, smoothed, has a peak of 30 at 4.1 eV.", "Light of 589 nm lies above the direct gap, so the index there is the real part of a complex one, which we haven't tested and which can change fast with the wavelength. The index rises by 0.7834 from 656 to 486 nm, for an Abbe number of 3.7, which doesn't count, since the crystal absorbs at or near those wavelengths.", "Sunlight (AM1.5G) offers 28.8 mA/cm² above the band gap of 1.51 eV, of which a film 500 nm thick on a mirror, with no reflection at its front, absorbs 18.5. With only the radiative loss of a perfect absorber with that gap, a film's efficiency would be 20.4%.", "Spin–orbit coupling, which is left out, narrows the least direct gap by 0.24 eV, and may move the onsets by as much. The absorption at 589 nm could then be much stronger."]}, "run_times": {"this_property": ["HSE06 single point (8 atoms, 54 k-points): 11 s on 16 vCPUs (AMD EPYC).", "r²SCAN+rVV10 single point with independent-particle optics, 2 runs (8 atoms, 5×5×5 k-mesh): 12 s (1 k-point for the optics, 14 empty bands) and 62 s (44 empty bands) on 4 vCPUs (AMD EPYC).", "Together these used 7.9 vCPU-minutes."]}}